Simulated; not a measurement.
{"formula": "K3Y(AsO4)2", "space_group": "P-3m1", "property": "spin–orbit splittings at the band edges", "method": {"name": "r²SCAN with spin–orbit coupling", "program": "dft", "known_error": "In our tests on 11 semiconductors with no atom heavier than tellurium, r²SCAN's split-off energies were typically 5% under the measured ones (in Carrier and Wei, arXiv:cond-mat/0403409), while its gaps are usually too narrow, and its spin splittings have had only one test against measurement (Sakano et al., arXiv:1205.3005)."}, "notes": ["The bands, and so the gap, were made self-consistent with spin–orbit coupling, with no atom moved.", "The crystal has an inversion, which with time reversal keeps every level twofold, so no band's spins are split.", "The remaining notes are on the crystal's structure and ground state.", "The gap in r²SCAN is typically 20 to 30% too narrow, by our tests."], "values": {"r²SCAN_gap_without_the_coupling_eV": 4.76, "r²SCAN_gap_with_the_coupling_eV": 4.76, "valence_top_at": "K", "conduction_bottom_at": "Γ", "valence_spin_splitting_meV": 0, "valence_spin_splitting_coefficient_α_eV_Å": 0, "conduction_spin_splitting_meV": 0, "conduction_spin_splitting_coefficient_α_eV_Å": 0}, "structure": {"cell": {"a": 5.843, "c": 7.533}, "sites": [["K", "1a", 0, 0, 0], ["K", "2d", "1/3", "2/3", 0.3133], ["Y", "1b", 0, 0, 0.5], ["As", "2d", "1/3", "2/3", 0.763], ["O", "2d", "1/3", "2/3", 0.9811], ["O", "6i", 0.1778, 0.8222, 0.6756]], "relaxed_in": "r²SCAN", "starting_structure": "a calculated one, made by putting other elements into a structure from the Materials Project or the Crystallography Open Database and relaxing it with the learned potential PET-OMat"}, "ground_state": {"method": "r²SCAN", "program": "dft", "energy_above_hull_meV_per_atom": 10, "magnetic_order": "none"}, "notes_on_the_results": {"notes": ["Without the coupling, neither edge is a threefold level that lies clear of the other bands, so no split-off energy is given.", "The remaining notes are on the crystal's structure and ground state.", "The crystal lies 10 meV per atom above another structure of this formula, one built by analogy with a form of K₃LaAs₂O₈, in space group P2_1/m."]}, "run_times": {"this_property": ["r²SCAN+SOC single point with band energies (14 atoms, 48 k-points, with a search for the band edges over many further k-points): 14 s on 16 vCPUs (Intel Xeon)."]}}